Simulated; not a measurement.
{"step": "H2O* → OH* + H*", "face": "Mo(321)", "about": "Part of a network of reactions for the thermal atomic layer deposition of Mo on itself. The slab was cut from the crystal at rev-vdW-DF2's lattice (a = 3.149 Å), and is 8.2 Å thick, with its lowest 45% of atoms held. It has narrow (110) terraces, between close-packed steps. In rev-vdW-DF2's tests of this slab with Cl, CO and an adatom, a finer k-mesh than the energies' moved an energy of adsorption by up to 0.02 eV (0.9%), a wider cell (where the site was the same) by 0.010 eV (0.5%), and more held layers by 0.007 eV (0.4%), where the percentages are of those energies' mean size.", "method": "Plane-wave PAW DFT in our DFT code. rev-vdW-DF2 made the structures and vibrations, from starts that learned potentials proposed, and r²SCAN+rVV10, optB88-vdW and RPBE are single points on those structures. optB88-vdW is close kin to rev-vdW-DF2, so their agreement shows little, and RPBE has no dispersion, so it binds large fragments too weakly. A star marks what is adsorbed. Each fragment is alone in its cell on a clean face, where a film that grows is crowded and rough. Energies are electronic, with no zero-point energy unless they say so. The slab is Mo66, with its lowest 30 atoms held, in a cell of 1.11 nm² by 25 Å, with a dipole correction. Its k-mesh is 2×2 shifted for structures and 3×3 for energies, which are extrapolated from a Gaussian smearing of 0.2 eV. Each energy had a search for lower electronic states. rev-vdW-DF2's also tested for a magnet, and the other methods have spin only where it found one. Wavenumbers are with the slab held still, so by the reduced mass the stretch of a bond to one of its atoms is too low, by up to about half where that atom is much the lighter. Reactants and products are each at their lowest found, and apart, from runs that aren't among those timed here. Free molecules and solids were relaxed in rev-vdW-DF2 too, in cells and meshes of their own, and each method has one cutoff for them and the slab. Atoms count as bonded within 1.22 times the sum of their covalent radii plus 0.1 Å, and hollows of different stacking aren't told apart.", "search": "The learned potential PET-MAD began 18 scans and 40 guesses with the bonds half made, and refined the lowest, which it also tried at 24 other places. Another learned potential climbed from 32 copies of the lowest tops. DFT tried 4 of the lowest paths, and a lower one may exist. Moves between sites and conformers are taken to be faster than the step. One calculator jumped between all these structures, which is the likely cause of any warning on its trajectory's energy.", "known_errors": ["Against 15 barriers of small molecules on Ru, Rh, Ir and NiAl, derived from measurements (three are those of functionals that match molecular beams, one of them RPBE), the mean absolute error was 0.41 eV (46% of the mean size) in rev-vdW-DF2, 0.50 (55%) in r²SCAN+rVV10, 0.35 (39%) in optB88-vdW and 0.16 (18%) in RPBE. On average rev-vdW-DF2 put the 7 from the gas 0.56 eV (77%) too low, the 5 splittings on the surface 0.29 eV (31%) too low and the 3 recombinations 0.28 eV (22%) too high. In rev-vdW-DF2, 29 differences between them of over 0.2 eV (0.87 on average) were 58% off, and 86% had the right sign. So rev-vdW-DF2 missed our pass mark (0.2 eV and 25%, with differences under 50% off and 85% right in sign). RPBE met it. Trends between faces are barely tested. No measured case had a halogen, a precursor or a large ligand, or was on Mo or a silicide.", "A random 162 steps were searched again on PET-MAD alone, about three times as hard and from another seed. In rev-vdW-DF2 its top was over 0.1 eV lower (about 14% of a typical barrier) in 24, and that much higher in 11. Only 10 of the lower ones were converged saddles that lead to the products, and those were at most 0.5 eV lower.", "As a test of the program alone, VASP made r²SCAN+rVV10 single points on the same structures for 1099 steps of smaller fragments without spin. Its barriers differed from our DFT code's by a mean 0.004 eV (0.6% of their mean size), and by at most 0.03."], "outcome": "The top is a saddle that was converged on DFT's forces, with a negative curvature along its mode. DFT relaxations from its two sides gave the structures before and after it. Those could stop at 0.05 eV/Å, so either may be a shelf and no true minimum.", "top_above_the_reactants_eV": {"rev-vdW-DF2": 0.36, "r²SCAN+rVV10": 0.39, "optB88-vdW": 0.38, "RPBE": 0.54, "range": "0.18 eV, 43% of their mean size (0.03 eV without RPBE)"}, "top_above_the_free_molecule_eV": {"rev-vdW-DF2": -0.49, "r²SCAN+rVV10": -0.58, "optB88-vdW": -0.47, "RPBE": 0.07, "range": "0.65 eV, 161% of their mean size (0.11 eV without RPBE)", "signs": "differ, but only by RPBE's"}, "reaction_energy_eV": {"rev-vdW-DF2": -1.72, "r²SCAN+rVV10": -1.91, "optB88-vdW": -1.76, "RPBE": -1.67, "range": "0.24 eV, 14% of their mean size (0.19 eV without RPBE)", "signs": "agree"}, "rates": {"about": "By transition-state theory, at kT/h over the highest in free energy of the top and the two sides, with no tunnelling, diffusion or count of equivalent paths. Where two fragments meet, a constant is per site, and is to be multiplied by both coverages. The adsorbate's atoms vibrate harmonically on a rigid slab, with imaginary modes and those under 50 cm⁻¹ raised to that, which understates the entropy of what is loosely bound.", "°C": [200, 300, 400], "forward": {"rev-vdW-DF2_zero_point_change_to_the_top_eV": -0.2, "rev-vdW-DF2_prefactor_over_the_top_at_300_°C_per_s": "1.6e+12", "log10_rate_constant_per_s": {"rev-vdW-DF2": [10.4, 10.7, 11.0], "r²SCAN+rVV10": [10.0, 10.4, 10.7], "optB88-vdW": [10.2, 10.5, 10.8], "RPBE": [8.5, 9.2, 9.7], "range": [1.9, 1.5, 1.3], "range_without_RPBE": [0.4, 0.3, 0.3]}}, "backward": {"rev-vdW-DF2_zero_point_change_to_the_top_eV": -0.09, "rev-vdW-DF2_prefactor_over_the_top_at_300_°C_per_s": "1.1e+13", "log10_rate_constant_per_s": {"rev-vdW-DF2": [-8.3, -4.5, -1.8], "r²SCAN+rVV10": [-10.6, -6.4, -3.5], "optB88-vdW": [-9.0, -5.1, -2.3], "RPBE": [-9.6, -5.6, -2.7], "range": [2.3, 1.9, 1.7], "range_without_RPBE": [2.3, 1.9, 1.7]}}, "from_the_gas": {"about": "Of an ideal gas that is trapped at every collision, and then either leaves or takes this step, on 15 sites a nm².", "collisions_per_site_and_s_at_10_Pa": [19000.0, 17000.0, 16000.0], "log10_chance_per_collision": {"rev-vdW-DF2": [0.0, 0.0, 0.0], "r²SCAN+rVV10": [0.0, 0.0, 0.0], "optB88-vdW": [0.0, 0.0, 0.0], "RPBE": [-2.3, -2.3, -2.3], "range": [2.3, 2.3, 2.3], "range_without_RPBE": [0.0, 0.0, 0.0]}}}, "in_rev-vdW-DF2": {"apart": {"H2O*": "O to 1 Mo", "H*": "H to 2 Mo", "OH*": "O to 2 Mo"}, "along_the_path": {"before": {"eV_against_the_top_on_the_structures_mesh": -0.3, "parting_O1–H3_Å": 1.0, "bonded": "O to 1 Mo"}, "top": {"eV_against_the_top_on_the_structures_mesh": 0.0, "parting_O1–H3_Å": 1.29, "bonded": "O to 2 Mo"}, "after": {"eV_against_the_top_on_the_structures_mesh": -2.01, "parting_O1–H3_Å": 3.4, "bonded": "O to 2 Mo; H to 3 Mo"}}, "at_the_top": {"bonds_to_the_slab_Å": {"O1–Mo(s)": [2.27, 2.29]}, "own_bonds_Å": {"O1–H2": 0.98}, "bader_charge_e": -0.44, "bader_charges_e": {"O1": -1.17, "H2": 0.55, "H3": 0.17}, "work_function_eV": {"clean": 4.45, "with_it": 4.09}, "d_band_centre_of_the_bonded_atoms_when_clean_eV": -0.15, "largest_move_of_a_slab_atom_Å": 0.09, "wavenumbers_cm-1": "1389i 160 182 363 515 538 624 1100 3497", "structure_Å": "O1 0.00 0.00 1.30; H2 0.07 0.12 2.27; H3 0.68 0.86 0.63; Mo(s) 0.21 -1.87 0.02; Mo(s) -1.92 0.00 0.05"}}, "notes": ["No barrier was sought between the gas and its adsorbed state."], "run_times": ["a search for a fragment's poses with the learned potential PET-MAD (69 atoms): 110 s on 16 vCPUs (AMD EPYC).", "a search for a step's saddles with the learned potential PET-MAD (69 atoms): 952 s on 16 vCPUs (AMD EPYC).", "rev-vdW-DF2 search for a saddle and its ends in our DFT code, with the learned potential PET-MAD choosing the steps, 2 runs (69 atoms): 605 to 1,070 s each on 16 vCPUs (AMD EPYC).", "rev-vdW-DF2 relaxation of a slab in our DFT code (66 atoms): 29 s on 16 vCPUs (AMD EPYC).", "rev-vdW-DF2 single point on a slab in our DFT code, with a search for lower electronic states, 3 runs (66 to 69 atoms): 16 to 496 s each on 16 vCPUs (AMD EPYC).", "r²SCAN+rVV10 single point on a slab in our DFT code, with a search for lower electronic states, 2 runs (66 to 69 atoms): 117 to 302 s each on 16 vCPUs (AMD EPYC, Intel Xeon).", "optB88-vdW single point on a slab in our DFT code, with a search for lower electronic states, 2 runs (66 to 69 atoms): 36 to 66 s each on 16 vCPUs (AMD EPYC).", "RPBE single point on a slab in our DFT code, with a search for lower electronic states, 2 runs (66 to 69 atoms): 34 to 56 s each on 16 vCPUs (AMD EPYC).", "searches for saddles and their ends with a learned potential, and not DFT (69 atoms): 19 s on one shared H100.", "rev-vdW-DF2 force constants of an adsorbate by finite differences in our DFT code (69 atoms): 387 s on 16 vCPUs (AMD EPYC)."]}